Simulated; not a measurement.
{"formula": "LaAg4Zn2", "space_group": "I4/mmm", "property": "electric field gradients and quadrupole couplings", "method": {"name": "r²SCAN", "program": "dft", "known_error": "In our tests on 74 crystals, 83 quadrupole couplings of various elements lay typically 10% from the measured ones, and within 25% four times in five, though small ones can be far off."}, "notes": ["The gradients are for atoms at rest. Vzz is the tensor's principal value of largest size. A coupling is the size of eQVzz/h, for the isotope's tabulated quadrupole moment Q (Stone, IAEA, INDC(NDS)-0833, 2021)."], "caution": "Some of these results are doubtful; see the notes after them.", "structure": {"cell": {"a": 7.055, "c": 5.359}, "sites": [["La", "2a", 0, 0, 0], ["Ag", "8h", 0.3046, 0.3046, 0], ["Zn", "4d", 0, 0.5, 0.25]], "relaxed_in": "r²SCAN", "starting_structure": "a calculated one from the Alexandria database"}, "values": {"sites": {"La": {"Vzz_1e21_V_per_m2": -4.51, "asymmetry": 0.0, "Vzz_axis": "along c", "isotope": "139La", "quadrupole_coupling_size_MHz": 22.5, "highest_NQR_line_MHz": 4.81}, "Ag": {"Vzz_1e21_V_per_m2": 6.15, "asymmetry": 0.25}, "Zn": {"Vzz_1e21_V_per_m2": 0.62, "asymmetry": 0.0, "isotope": "67Zn", "quadrupole_coupling_size_MHz": 1.83, "highest_NQR_line_MHz": 0.548}}}, "ground_state": {"method": "r²SCAN", "program": "dft", "energy_above_hull_meV_per_atom": 27, "magnetic_order": "none"}, "notes_on_the_results": {"notes": ["At Ag and Zn, a coarser mesh of k-points may change the gradient by up to a quarter, or by 0.04 × 10²¹ V/m² where it is small."]}, "run_times": {"this_property": ["r²SCAN single point with electric field gradients (7 atoms, 2,880 k-points): 13 s on 16 vCPUs (AMD EPYC).", "r²SCAN single point with electric field gradients (7 atoms, 1,372 k-points): 30 s on 4 vCPUs (AMD EPYC).", "Together these used 5.5 vCPU-minutes."]}}